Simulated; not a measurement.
{"formula": "Ta3SBr7", "space_group": "Cm", "property": "point defect", "of": {"defect": "interstitial H"}, "method": {"name": "DD-RSH-CAM supercell at one k-point, with the atoms held where r²SCAN+rVV10 left them after a search in PBEsol, and corrected for its size", "program": "VASP 6.6.1, with our DFT code for the band gap and the permittivities, and pydefect 0.10.1 for the correction", "known_error": "Hydrogen's levels were 0.13 eV from measured ones on average in eight semiconductors."}, "notes": ["Charges from +1 to −1 were calculated, in a supercell of 55 atoms whose images lie 11.3 Å apart. There, at one mean-value k-point, away from Γ, VASP relaxed 15 defect structures with PBEsol, and then, with r²SCAN+rVV10, the best at each charge that the defect held. A relaxation stops, often at its first step in the second functional, once it is predicted to gain under 4 meV more in the first or 8 meV in the second, and that gain is counted. One that runs out of steps may have up to 50 meV left. The size correction (after Kumagai and Oba) uses a static permittivity of 4.7 to 8.7 by axis.", "VASP then ran DD-RSH-CAM on three of the defect's structures and on the perfect cell, with the atoms held. Those are the states that were stable in r²SCAN or might become so, and the hybrid hasn't tested any other charge. The valence-band top is the perfect cell's highest level, moved by r²SCAN's step from its k-point to the true top, and the gap of 2.0 eV is DD-RSH-CAM's by our DFT code. These values leave out spin–orbit coupling, which hardly changes the ground state's gap. DD-RSH-CAM's share of exact exchange falls from 100% at short range to 17% at long range, which is the inverse of the crystal's electronic permittivity, and is half way between at 0.4 Å. Where a band edge is made of d levels whose shell isn't full, DD-RSH-CAM's gap can be far too wide: by 1 to 3 eV in the monoxides from MnO to NiO (Liu et al., 2020, J. Phys.: Condens. Matter 32, 015502). In our tests it is 0.7 eV too wide in TiO₂, whose shell is empty, and in LiCoO₂, whose cobalt has no moment, it is 6.5 eV where HSE06 gives 4.2.", "Only its likeliest places were calculated, so a lower one may have been missed. Only the nearest neighbours are listed, so longer bonds may be left out."], "caution": "The crystal's structure or ground state is in some doubt; see the notes after the results.", "structure": {"cell": {"a": 12.271, "b": 7.081, "c": 8.775, "beta": 133.88}, "sites": [["Ta", "2a", 0, 0, 0], ["Ta", "4b", 0.2015, 0.2007, 0.0014], ["S", "2a", -0.0016, 0, 0.7253], ["Br", "2a", 0.4367, 0, 0.2709], ["Br", "2a", 0.5209, 0, 0.7766], ["Br", "2a", 0.91, 0, 0.2203], ["Br", "4b", 0.1819, 0.2534, 0.2686], ["Br", "4b", 0.2736, 0.2463, 0.7758]], "relaxed_in": "r²SCAN+rVV10", "starting_structure": "a calculated one from the Materials Project"}, "values": {"host_band_gap_eV": 2.02, "stable_charges": [1, 0, -1], "transition_levels": [{"charges": "+1/0", "above_valence_band_eV": 0.64, "below_conduction_band_eV": 1.39}, {"charges": "0/-1", "above_valence_band_eV": 1.57, "below_conduction_band_eV": 0.46}]}, "ground_state": {"method": "r²SCAN+rVV10", "program": "our DFT code", "energy_above_hull_meV_per_atom": 0, "magnetic_order": "none"}, "notes_on_the_results": {"notes": ["As the Fermi level rises through the gap, the defect's charge goes from +1 to 0, then −1. (+1/0) lies 0.64 eV above the valence-band top and 1.39 eV below the conduction-band bottom. (0/−1) lies 1.57 eV above the valence-band top and 0.46 eV below the conduction-band bottom.", "Counting from the valence-band top, the study from r²SCAN+rVV10's energies, in HSE06's gap of 1.6 eV, has (+1/0) at 0.42 eV; (0/−1) at 1.26 eV. That puts (+1/0) 1.17 eV and (0/−1) 0.32 eV below HSE06's conduction-band bottom.", "At a charge of +1, it has 2 Ta at 1.77 Å and 1 S at 2.16 Å. At a charge of 0, with one unpaired electron and 85% of the atoms' spin on three Ta, it has 2 Ta at 1.79 Å. At a charge of −1, it has 2 Ta at 1.81 Å.", "The remaining notes are on the crystal's structure and ground state.", "At its size, the gap in r²SCAN+rVV10 is typically 20 to 40% too narrow, by our tests, and can be under half the real one."]}, "run_times": {"this_property": ["Our DFT code, r²SCAN DFPT permittivity and Born charges with their ground state (11 atoms, 100 k-points, further k-points of its own for the field's response): 23 s on 16 vCPUs (AMD EPYC).", "Our DFT code, RPA@r²SCAN dielectric matrix at one q-point with its ground state (11 atoms, 3 k-points, 1,146 empty bands, 150 eV screening cutoff): 48 s on 16 vCPUs (Intel Xeon).", "Our DFT code, DD-RSH-CAM single point (11 atoms, 4×4×4 k-mesh): 2.7 min on 16 vCPUs (Intel Xeon).", "Our DFT code, DD-RSH-CAM's screened stand-in single point with band energies (11 atoms, 4×4×4 k-mesh, bands at 3 k-points): 2.2 min on 16 vCPUs (Intel Xeon).", "Our DFT code, r²SCAN single point, 2 runs (11 atoms): 7 s (32 k-points) and 19 s (162 k-points) on 4 vCPUs (AMD EPYC).", "Our DFT code, r²SCAN single point with band energies (11 atoms, 32 k-points, bands at 77 k-points): 11 s on 16 vCPUs (AMD EPYC).", "Our DFT code, r²SCAN single point with band energies, 2 runs (11 atoms, 32 k-points): 10 s (bands at 15 k-points) and 14 s (bands at 31 k-points) on 4 vCPUs (AMD EPYC).", "Our DFT code, HSE06 single point with band energies (11 atoms, 4×4×4 k-mesh, bands at 3 k-points): 2.9 min on 16 vCPUs (Intel Xeon).", "Our DFT code, r²SCAN single point with band energies (11 atoms, 4×4×4 k-mesh, bands at 4 k-points): 16 s on 4 vCPUs (Intel Xeon).", "Our DFT code, r²SCAN DFPT Γ-point phonons, permittivity and Born charges with their ground state (11 atoms, 100 k-points, further k-points of its own for the field's response): 1.9 min on 16 vCPUs (Intel Xeon).", "pydefect, finite-size charge corrections, 17 runs: 2 to 4 s each on 4 vCPUs (AMD EPYC), summing to 49 s.", "Its runs, timed or not, include those on the perfect crystal, and the semilocal search for the defect's structures."]}}